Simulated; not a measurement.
{"formula": "Zn7Sb2O12", "space_group": "C2/c", "property": "refractive index and optical absorption", "method": {"name": "r²SCAN by independent particles, moved to HSE06's gap, without excitons, local fields, phonons or spin–orbit coupling", "program": "dft", "known_error": "In our tests on 54 crystals with direct gaps over 1.2 eV, it missed the refractive index measured below the gap by 3% on average, while Abbe numbers were about a quarter too high, and absorption near the edge was often only half the measured."}, "notes": ["If p, d or f levels of Sb form a band edge, spin–orbit coupling mixes them, which can brighten a weak or forbidden transition, though not one that parity forbids, and can shrink the spread between polarisations.", "The onsets share the error of HSE06's gap. In our tests on 31 oxides and halides of Zn, Cd, Ga, In, Ge, Sn or Sb, HSE06's gap was nearly always narrower than the measured one, by 0.55 eV on average.", "The remaining notes are on the crystal's structure and ground state.", "The gap of an oxide of Zn, Cd, In or tetravalent Sn in r²SCAN is often half the real one."], "values": {"refractive_index_at_long_wavelengths": 1.93, "electronic_permittivity": 3.73, "refractive_index_at_589_nm": 1.97, "refractive_index_at_589_nm_by_polarisation": {"at 29° from c": 1.96, "along b": 1.98, "at 46° from a": 1.99}, "birefringence_at_long_wavelengths": 0.031, "birefringence_at_589_nm": 0.033, "abbe_number": null, "onset_of_direct_absorption_at_1_per_μm_eV": 3.56, "onset_above_band_gap_eV": 0.95, "onset_of_direct_absorption_at_10_per_μm_eV": 4.42, "direct_absorption_at_589_nm_per_μm": 0, "efficiency_of_an_ideal_solar_cell_0.5_μm_thick_by_direct_absorption_percent": 1.8}, "structure": {"cell": {"a": 8.597, "b": 8.646, "c": 13.388, "beta": 106.89}, "sites": [["Zn", "4a", 0, 0, 0], ["Zn", "4c", 0.25, 0.25, 0], ["Zn", "4e", 0, 0.8556, 0.25], ["Zn", "8f", 0.0758, 0.2365, 0.1612], ["Zn", "8f", 0.155, 0.3562, 0.5769], ["Sb", "8f", 0.1717, 0.4934, 0.3355], ["O", "8f", 0.0183, 0.2301, 0.006], ["O", "8f", 0.073, 0.4946, 0.1754], ["O", "8f", 0.1027, -0.0031, 0.1714], ["O", "8f", 0.1586, 0.265, 0.3273], ["O", "8f", 0.1747, 0.2783, 0.8352], ["O", "8f", 0.2404, 0.4971, 0.4889]], "relaxed_in": "r²SCAN", "starting_structure": "a calculated one from the Materials Project"}, "ground_state": {"method": "r²SCAN", "program": "dft", "energy_above_hull_meV_per_atom": 17, "magnetic_order": "none"}, "notes_on_the_results": {"notes": ["Every transition is moved up by 1.24 eV, which makes the least direct gap 2.61 eV, as in HSE06. That is also its band gap.", "The transition across r²SCAN's least direct gap, at Γ, is forbidden or nearly so: its Kane energy 2|p|²/m is under 0.01 eV. The first transition at that point whose mean Kane energy is 1 eV or more lies 1.22 eV higher.", "Direct absorption that is under 1 per μm, but can still matter in a thick piece, begins at the least direct gap of 2.61 eV.", "Some polarisation reaches 1 per μm at 3.49 eV, and at 3.60 eV all of them do, a spread of 0.11 eV. The first polarisation lies nearly perpendicular to the ab plane and the last along b, 90° apart.", "Up to 10 eV, the mean ε₂, smoothed by 0.1 eV, has a peak of 3.3 at 9.0 eV.", "The mean index rises by 0.0358 from 656 to 486 nm, for an Abbe number of 27.3, which doesn't count, since the crystal absorbs at or near those wavelengths.", "Sunlight (AM1.5G) offers 5.0 mA/cm² above the band gap of 2.61 eV, of which a film 500 nm thick on a mirror, with no reflection at its front, absorbs 0.9. With only the radiative loss of a perfect absorber with that gap, a film's efficiency would be 1.8%.", "The remaining notes are on the crystal's structure and ground state.", "The crystal lies 17 meV per atom above another structure of this formula, in space group Cmme."]}, "run_times": {"this_property": ["HSE06 single point with band energies (42 atoms, 48 k-points, bands at 3 k-points): 62 s on 32 vCPUs (Intel Xeon).", "r²SCAN single point with independent-particle optics (42 atoms, 48 k-points, 24-point k-mesh for the optics, 296 bands, k·p interpolation between the k-points): 33 s on 16 vCPUs (AMD EPYC).", "r²SCAN single point with independent-particle optics (42 atoms, 48 k-points, 1 k-point for the optics, 52 empty bands): 14 s on 16 vCPUs (AMD EPYC).", "Together these used 46 vCPU-minutes."]}}